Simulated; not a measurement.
{"formula": "Mg3Ni20P6", "space_group": "Fm-3m", "property": "phonon-limited electrical resistivity", "method": {"name": "An attempt at harmonic phonons and their coupling to the electrons by linear response in r²SCAN, without spin–orbit coupling, and then at the Boltzmann equation, whose result our own script scales to the converged plasma energy", "program": "dft"}, "notes": ["The DFT code relaxed the crystal again in r²SCAN, where its volume is the same. Linear response gave its harmonic phonons and their coupling to the electrons, on a mesh that stands for a supercell 16 Å wide. The electrons' smearing of 0.4 eV, with which the phonons were calculated, can hide a weak charge-density wave. For the sums over the Fermi surface, the phonons and their coupling were interpolated onto a much denser mesh."], "caution": "Some of these results are doubtful; see the notes after them.", "values": {"resistivity_300K_microohm_cm": null}, "structure": {"cell": {"a": 10.997}, "sites": [["Mg", "4a", 0, 0, 0], ["Mg", "8c", 0.25, 0.25, 0.25], ["Ni", "32f", 0.3843, 0.3843, 0.3843], ["Ni", "48h", 0, 0.175, 0.175], ["P", "24e", 0.2639, 0, 0]], "relaxed_in": "r²SCAN", "starting_structure": "a calculated one from the Materials Project"}, "ground_state": {"method": "r²SCAN", "program": "dft", "energy_above_hull_meV_per_atom": 0, "magnetic_order": "none"}, "notes_on_the_results": {"notes": ["No value is given. It is a semimetal or a poor metal, with a plasma energy of 1.1 eV in r²SCAN, whose few carriers depend too much on the functional and the mesh.", "The run's numbers follow all the same. They may be far off.", "By the Boltzmann equation, phonons give a perfect crystal 57.4 μΩ cm at 300 K.", "Carriers, in r²SCAN: a plasma energy of 1.06 eV, 0.11 states per eV per atom at the Fermi level, and a root mean square speed of 0.21 × 10⁶ m/s. The density of states is averaged over much less than 0.1 eV, and a mean over that range differs from it.", "Scattering: λ = 0.06, and λ_tr = 0.06 with each collision counted by how much it turns the current. Half of λ_tr comes from phonons under 14.0 meV. The lifetime, by Drude's formula, is 75.6 fs.", "In μΩ cm, the resistivity is 1207 λ_tr over the square of the plasma energy in eV, times 0.94 for how fully 300 K excites the phonons, and times 0.95 for the rest: the current favours the states that scatter least, and the bands change within kT of the Fermi level. With only the temperature and the phonons' excitation changed, as in Ziman's formula, it rises by 0.370% per K at 300 K, and falls to 8.94 μΩ cm at 77 K, where that formula errs high. Half of the resistivity at 77 K comes from phonons under 13.5 meV.", "The mean free path, weighted by the current, is 16.2 nm. A square wire 8 nm wide along an edge of the cubic cell would have 136 μΩ cm, if its walls scatter every electron diffusely. Wires in other directions may differ: in our two tests on cubic metals, they gave up to 7% more in NiAl, and about twice as much in ReO₃.", "By Drude's formula, the resistivity is scaled from the plasma energy on the Fermi surface's mesh to the converged one. The mean free path isn't scaled, and its change with the mesh isn't given. With an eighth of the points on the mesh for the Fermi surface, the resistivity comes out 1% higher, and the wire's differs by 1%. The full mesh's density of states is within 3% of the converged one. The phonons' own mesh wasn't refined.", "The remaining notes are on the crystal's structure and ground state.", "The ground state's bands, in r²SCAN, touch or overlap only slightly, and that functional can close a real gap."], "on_the_method": {"known_error": "In our tests it gave 0.35 to 1.6 times the measured resistivities of 37 compounds, and typically 0.85 times. Those runs had passed the checks that this one failed."}}, "run_times": {"this_property": ["r²SCAN single point (29 atoms, 3×3×3 k-mesh): 9 s on 4 vCPUs (AMD EPYC).", "r²SCAN single point (29 atoms, 7×7×7 k-mesh): 13 s on 16 vCPUs (AMD EPYC).", "r²SCAN relaxation, 2 runs (29 atoms): 7 s (4×4×4 k-mesh, 2 steps) and 11 s (5×5×5 k-mesh, 3 steps) on 16 vCPUs (AMD EPYC).", "r²SCAN DFPT electron–phonon coupling with its ground state, Boltzmann resistivity and Eliashberg equations (29 atoms, 4×4×4 k-mesh, 2×2×2 q-mesh, 12×12×12 fine k- and q-mesh): 27 min on 60 vCPUs (Intel Xeon).", "Together these used 27 vCPU-hours."]}}